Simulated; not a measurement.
{"formula": "Tl2MoO4", "space_group": "C2", "property": "orbital make-up of the electronic states", "method": {"name": "r²SCAN, with Löwdin's projections of the states", "program": "our DFT code", "known_error": "In our tests on 61 crystals, our DFT code and VASP agreed within 0.05 eV on a centre and 1 point on a share nine times in ten, but another choice of orbitals often changes a share by 10 to 60% of itself, and typically moves a centre by 0.1 eV, or by 0.3 for an early metal's d and 0.7 for a metal's p."}, "notes": ["Our DFT code projects the states on free atoms' orbitals, made orthogonal by Löwdin's method, and our own script averages over energy, so counts and shares are approximate.", "A shell's centre is the mean energy of the middle 80% of its filled states, over all its element's atoms, and its marks are the means around their 10% and 90% points. Its count includes its share of the bonds, so a formally empty shell has one too.", "What a shell has below the lowest energy that is counted, as in the 2s bands of N, O and F, is left out, so its count can be short.", "Energies are from the valence-band top, and states are counted down to −12 eV, or −17 for Tl 6s. A shell may have gaps between its marks, so its centre is a mean and needn't be a level. Weight in a distant band can pull a mark far out, and the centre too.", "The shares of the highest filled and the lowest empty state are means over any states that are degenerate with them. Those within 0.3 eV can differ, since a flatter band nearby can outweigh that state.", "The rest of the states lies in shells that aren't named, such as most elements' outer s, or in no orbital, as between the atoms. Most metals' empty p shells aren't projected on, so their neighbours' counts and shares take in part of that weight.", "These states are calculated without spin–orbit coupling, which would split Tl 6p.", "The remaining notes are on the crystal's structure and ground state.", "In a wide-gap oxide of Ti, V, Nb, Ta, Mo or W, the gap in r²SCAN is typically 0 to 15% below the measured edge of absorption, by our tests.", "With spin–orbit coupling a gap in r²SCAN is usually too narrow, so it needn't be nearer the real one than the gap without."], "structure": {"cell": {"a": 10.454, "b": 6.498, "c": 8.046, "beta": 91.41}, "sites": [["Tl", "2a", 0, 0, 0], ["Tl", "2b", 0, 0.0422, 0.5], ["Tl", "4c", 0.164, 0.4974, 0.8183], ["Mo", "4c", 0.1609, 0.5194, 0.3075], ["O", "4c", 0.0506, 0.726, 0.3024], ["O", "4c", 0.0841, 0.3152, 0.1973], ["O", "4c", 0.1981, 0.437, 0.5125], ["O", "4c", 0.1973, 0.0928, 0.7943]], "relaxed_in": "r²SCAN", "starting_structure": "a measured one from the Crystallography Open Database"}, "values": {"filled_shells": {"Tl 6s": {"electrons_per_atom": 1.8, "centre_eV": -2.69, "lower_mark_eV": -5.3, "upper_mark_eV": -0.4}, "Tl 6p": {"electrons_per_atom": 0.6, "centre_eV": -2.99, "lower_mark_eV": -5.1, "upper_mark_eV": -0.9}, "Mo 4d": {"electrons_per_atom": 3.5, "centre_eV": -4.04, "lower_mark_eV": -5.1, "upper_mark_eV": -2.6}, "O 2p": {"electrons_per_atom": 4.7, "centre_eV": -2.38, "lower_mark_eV": -4.6, "upper_mark_eV": -0.9}}, "shares_within_0.3_eV_of_the_valence_band_top_percent": {"O 2p": 56, "Tl 6s": 38, "Tl 6p": 3, "Mo 4d": 1, "the rest": 2}, "shares_within_0.3_eV_of_the_conduction_band_bottom_percent": {"Tl 6p": 45, "Mo 4d": 32, "O 2p": 14, "Tl 6s": 2, "the rest": 7}, "shares_of_the_highest_filled_state_percent": {"O 2p": 55, "Tl 6s": 40, "Tl 6p": 3, "Mo 4d": 1, "the rest": 2}, "shares_of_the_lowest_empty_state_percent": {"Tl 6p": 46, "Mo 4d": 32, "O 2p": 13, "Tl 6s": 3, "the rest": 6}}, "ground_state": {"method": "r²SCAN", "program": "our DFT code", "energy_above_hull_meV_per_atom": 0, "magnetic_order": "none"}, "run_times": {"this_property": ["Our DFT code, r²SCAN single point with density of states (14 atoms, 75 k-points, 700-point k-mesh for the density of states): 42 s on 16 vCPUs (AMD EPYC)."]}}